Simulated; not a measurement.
{"formula": "NbNi2Zn", "space_group": "P4/mmm", "property": "Bader charges", "method": {"name": "r²SCAN, with Bader's analysis of the density", "program": "our DFT code", "known_error": "In our tests on over 100 crystals, our DFT code's and VASP's mean charges of an element differed by 0.01 e in the median, and by about 0.3 e at most, in perchlorates, where our DFT code's match a calculation with all the electrons."}, "notes": ["A Bader charge is not an oxidation state: in a salt it's usually smaller, and in an alloy it also counts how the atoms share the space.", "Our own script averages the atoms' charges, and gives any maximum of the density on a bond between two like atoms of a non-metal or metalloid to those atoms.", "Electrons between the atoms, as in an electride, count as an atom's unless the density has a maximum there."], "structure": {"cell": {"a": 2.735, "c": 6.847}, "sites": [["Nb", "1a", 0, 0, 0], ["Ni", "2h", 0.5, 0.5, 0.2722], ["Zn", "1b", 0, 0, 0.5]], "relaxed_in": "r²SCAN", "starting_structure": "a calculated one from the Alexandria database"}, "values": {"mean_charges_e": {"Nb": 0.85, "Ni": -0.52, "Zn": 0.19}, "mean_basin_volumes_Å3": {"Nb": 13.8, "Ni": 13.0, "Zn": 11.4}}, "ground_state": {"method": "r²SCAN", "program": "our DFT code", "energy_above_hull_meV_per_atom": 46, "magnetic_order": "none"}, "notes_on_the_results": {"notes": ["The remaining notes are on the crystal's structure and ground state.", "Another structure of this formula, one built by analogy with a form of NbCo₂Zn, in space group Fm-3m, lies 13 meV per atom below the crystal."]}, "run_times": {"this_property": ["Our DFT code, r²SCAN single point with Bader charges (4 atoms, 4,046 k-points): 31 s on 4 vCPUs (Intel Xeon)."]}}